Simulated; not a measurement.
{"formula": "(C2H6OS)(CH2Cl2)", "space_group": "P-1", "property": "relaxed structure and formation energy", "method": {"name": "r²SCAN+rVV10", "program": "dft", "known_error": "On molecular and organic crystals with hydrogen in our tests, none with a Hubbard U, it put 14 formation energies 0.1 eV per atom below their measured enthalpies, and made volumes 5% too small, on average. Its competing phases and elements may have used any of our builds. Put on one zero, their energies agreed within 0.13 meV per atom in nine of ten, but about one magnetic run in fifty ended in another state."}, "notes": ["The hull is built from a list of measured and predicted phases of these elements, in the same method. Most of those were relaxed by a learned potential and then loosely by DFT, which in a few left the potential's cell as it was.", "The formation energy leaves out zero-point energy, which matters with so much hydrogen.", "The cohesive energy is relative to free atoms, and not to free molecules.", "An organic compound can lie far above the hull and still keep, since its bonds change only over high barriers.", "A label such as C1 counts that element's sites, in the structure's order.", "The formation energy is relative to graphite, H₂ molecules, O₂ molecules, orthorhombic S₈ and Cl₂ molecules.", "Our list of phases has no other structure of this formula, so none was compared.", "In a crystal of molecules, the gap in r²SCAN+rVV10 was typically 35 to 45% narrower than by G₀W₀ in our tests."], "structure": {"cell": {"a": 6.628, "b": 7.522, "c": 7.705, "alpha": 80.47, "beta": 79.09, "gamma": 65.64}, "sites": [["C", "2i", 0.0395, 0.4226, 0.2775], ["C", "2i", 0.2345, 0.0318, 0.8546], ["C", "2i", 0.4052, 0.47, 0.325], ["H", "2i", 0.0523, 0.44, 0.6619], ["H", "2i", 0.0568, 0.5963, 0.8131], ["H", "2i", 0.0837, 0.2973, 0.3781], ["H", "2i", 0.1136, 0.154, 0.9261], ["H", "2i", 0.2924, 0.8929, 0.9365], ["H", "2i", 0.2861, 0.605, 0.3804], ["H", "2i", 0.4355, 0.3439, 0.4248], ["H", "2i", 0.438, 0.5173, 0.7339], ["O", "2i", 0.2226, 0.6181, 0.0281], ["S", "2i", 0.2924, 0.429, 0.1484], ["Cl", "2i", 0.0965, 0.0045, 0.6891], ["Cl", "2i", 0.47, 0.0876, 0.7574]], "relaxed_in": "r²SCAN+rVV10", "before_relaxation": {"source": "a measured one from the Crystallography Open Database", "space_group": "P-1", "cell": {"a": 6.68, "b": 7.786, "c": 8.002, "alpha": 78.02, "beta": 80.01, "gamma": 65.67}, "sites": [["C", "2i", 0.0535, 0.41, 0.2776], ["C", "2i", 0.2266, 0.031, 0.8509], ["C", "2i", 0.4112, 0.4678, 0.314], ["H", "2i", 0.0256, 0.477, 0.6654], ["H", "2i", 0.0437, 0.5995, 0.7956], ["H", "2i", 0.0988, 0.2957, 0.3644], ["H", "2i", 0.1214, 0.1289, 0.9201], ["H", "2i", 0.2791, 0.9075, 0.9282], ["H", "2i", 0.305, 0.5793, 0.3648], ["H", "2i", 0.4491, 0.3552, 0.4029], ["H", "2i", 0.4551, 0.51, 0.7353], ["O", "2i", 0.2119, 0.6156, 0.0313], ["S", "2i", 0.2919, 0.4298, 0.1494], ["Cl", "2i", 0.0908, 0.0131, 0.6886], ["Cl", "2i", 0.4531, 0.0928, 0.7613]]}}, "values": {"formation_energy_eV_per_atom": -0.314, "energy_above_hull_meV_per_atom": 179, "cohesive_energy_eV_per_atom": 3.67, "band_gap_eV": 4.04, "gap_is_direct": false, "least_direct_gap_eV": 4.07, "density_g_per_cm3": 1.58, "volume_Å3_per_atom": 11.4, "magnetic_order": "none", "dimensions_of_bonding": 0, "is_polar": false, "nearest_neighbours_Å": {"C–H": 1.09, "O–S": 1.51, "C–Cl": 1.78}, "neighbours": {"C1 and C3": "3 H at 1.09 Å and 1 S at 1.79 Å", "C2": "2 H at 1.09 Å (114° apart) and 2 Cl at 1.78 and 1.79 Å (Cl–C–Cl 111°)", "H1, H2, H3, H4, H5, H6, H7 and H8": "1 C at 1.09 Å", "O": "1 S at 1.51 Å", "S": "1 O at 1.51 Å and 2 C at 1.79 Å", "Cl1 and Cl2": "1 C at 1.78 to 1.79 Å"}, "lowest_mixture_of_other_formulas": [{"formula": "CH4", "space_group": "I-43m", "share_of_atoms": 0.333, "formation_energy_eV_per_atom": -0.258, "structure_is_from": "the Materials Project"}, {"formula": "(H3O)Cl", "space_group": "R3m", "share_of_atoms": 0.333, "formation_energy_eV_per_atom": -0.969, "structure_is_from": "the Materials Project"}, {"formula": "HCl", "space_group": "Cmc2_1", "share_of_atoms": 0.133, "formation_energy_eV_per_atom": -0.632, "structure_is_from": "the Materials Project"}, {"formula": "C", "share_of_atoms": 0.133}, {"formula": "S", "share_of_atoms": 0.067}], "energy_above_that_mixture_meV_per_atom": 179}, "measured": ["Measured at 167 K: a = 6.680 Å, b = 7.786 Å, c = 8.002 Å, α = 78.02°, β = 80.01° and γ = 65.67° (Yufit and Howard, Acta Crystallographica C, 2012; COD 2018380). The relaxed volume is 7.4% smaller. In the measured cell, the relaxed fractional coordinates put every atom but H within 0.11 Å of its measured place, and every H within 0.28 Å. A measured place of H is often rough, above all where it was found with X-rays, which hardly see H and put it too near the atom that it is bonded to.", "Measured: volume 12.30 Å³/atom (167 K, diffraction)."], "notes_on_the_results": {"notes": ["DFT reaches this structure both by itself and after a learned potential has taken the relaxation's first steps. No distortion of lower symmetry was looked for, except any that an order of spins or orbitals brings, so the crystal may be unstable against one.", "Its volume ends 7% smaller than in the measured structure from which it began. The calculation leaves out thermal and zero-point expansion.", "The strongest bonds, judged by their lengths, form separate C₂H₆OS and CH₂Cl₂ groups, and the shortest contact between those is H–O at 2.19 Å. Between atoms other than H it is O–S at 3.14 Å.", "No moments survive from a start with parallel spins.", "The band gap is indirect, from a point near k = (−0.17, 0.39, 0.25) to a point near k = (0.08, −0.33, 0.24). At their nearest, the two edges' k-points lie 0.29 Å⁻¹ apart. The least direct gap lies at a point near k = (0.05, −0.39, 0.28). Here k is in the reciprocal axes of the conventional cell."]}, "run_times": {"relaxation_and_ground_state": ["The learned potential PET-MAD, first guess at the structure, which DFT may not use (30 atoms): 22 s on 4 vCPUs (AMD EPYC).", "r²SCAN+rVV10 single point, 2 runs (30 atoms, 36 k-points, spin-polarised): 10 to 12 s each on 16 vCPUs (AMD EPYC).", "r²SCAN+rVV10 relaxation, 5 runs (30 atoms): from 7 s (36 k-points, 2 steps) to 20 s (36 k-points, 15 steps) on 16 vCPUs (AMD EPYC), summing to 73 s.", "r²SCAN+rVV10 single point with band energies, 3 runs (30 atoms, 36 k-points): from 7 s (bands at 30 k-points) to 9 s (bands at 59 k-points) on 16 vCPUs (AMD EPYC), summing to 24 s.", "Together these used 33 vCPU-minutes."]}}